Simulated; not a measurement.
{"formula": "Y4MnOSe6", "space_group": "P6_3mc", "property": "relaxed structure and formation energy", "method": {"name": "r²SCAN", "program": "dft", "known_error": "On compounds other than oxides and halides in our tests, it missed measured formation enthalpies by 0.06 eV per atom and volumes by 1.6% on average. Its competing phases and elements may have used any of our builds. Put on one zero, their energies agreed within 0.13 meV per atom in nine of ten, but about one magnetic run in fifty ended in another state."}, "notes": ["A learned potential took the relaxation's first steps, and DFT finished it. No distortion of lower symmetry was looked for, except any that an order of spins or orbitals brings, so the crystal may be unstable against one.", "The hull is built from a list of measured and predicted phases of these elements, in the same method. Most of those were relaxed by a learned potential and then loosely by DFT, which in a few left the potential's cell as it was.", "In our tests the cohesive energies of 22 transition metals missed by 0.4 eV per atom on average, and a compound carries its elements' errors in proportion.", "A label such as Y1 counts that element's sites, in the structure's order.", "Our list of phases has no other structure of this formula, so none was compared.", "Its gap is called direct or indirect in the zone of the magnetic cell, which is twice as large as the crystal's primitive cell and folds its bands.", "r²SCAN can choose the wrong magnetic order, or give one to a crystal that really has none."], "caution": "Some of these results are doubtful; see the notes after them.", "structure": {"cell": {"a": 9.405, "c": 6.833}, "sites": [["Y", "2b", "1/3", "2/3", 0], ["Y", "6c", 0.2026, 0.7974, 0.4498], ["Mn", "2a", 0, 0, 0.2888], ["O", "2b", "1/3", "2/3", 0.3309], ["Se", "6c", 0.1291, 0.8709, 0.0579], ["Se", "6c", 0.4664, 0.5336, 0.7351]], "relaxed_in": "r²SCAN", "before_relaxation": {"source": "a guess, made by putting other elements into another crystal's structure, and relaxing or resizing it with learned potentials", "space_group": "P6_3mc", "cell": {"a": 9.415, "c": 6.831}, "sites": [["Y", "2b", "1/3", "2/3", 0], ["Y", "6c", 0.2027, 0.7973, 0.4501], ["Mn", "2a", 0, 0, 0.2892], ["O", "2b", "1/3", "2/3", 0.3313], ["Se", "6c", 0.1294, 0.8706, 0.0577], ["Se", "6c", 0.4663, 0.5337, 0.7358]]}}, "values": {"formation_energy_eV_per_atom": -2.181, "energy_above_hull_meV_per_atom": 62, "cohesive_energy_eV_per_atom": 5.32, "band_gap_eV": 1.97, "gap_is_direct": false, "least_direct_gap_eV": 2.0, "density_g_per_cm3": 5.71, "volume_Å3_per_atom": 21.81, "magnetic_order": "antiferromagnetic", "kind_of_order_is_decided_in_this_method": true, "net_moment_μB_per_formula_unit": 0.0, "dimensions_of_bonding": 3, "is_polar": true, "nearest_neighbours_Å": {"Y–O": 2.26, "Mn–Se": 2.63, "Y–Se": 2.82}, "neighbours": {"Y1": "1 O at 2.26 Å and 6 Se (3 at 2.82 and 3 at 3.35 Å) [3 more Se at 3.64 Å]", "Y2": "1 O at 2.28 Å and 7 Se at 2.90 to 3.22 Å", "Mn": "6 Se (3 at 2.63 and 3 at 2.79 Å) [MnSe₆ octahedron, angles 81 to 95°]", "O": "4 Y (1 at 2.26 and 3 at 2.28 Å)", "Se1": "2 Mn at 2.63 and 2.79 Å and 4 Y (1 at 2.93, 2 at 2.99 and 1 at 3.35 Å)", "Se2": "5 Y (1 at 2.82, 2 at 2.90 and 2 at 3.22 Å)"}, "shortest_distances_of_other_pairs_Å": {"Mn–Mn": 3.42, "Y–Mn": 3.48, "Y–Y": 3.69}, "lowest_mixture_of_other_formulas": [{"formula": "Y2Se3", "space_group": "Fddd", "share_of_atoms": 0.625, "formation_energy_eV_per_atom": -2.198, "structure_is_from": "the Materials Project"}, {"formula": "Y2O2Se", "space_group": "P-3m1", "share_of_atoms": 0.208, "formation_energy_eV_per_atom": -3.421, "structure_is_from": "the Materials Project"}, {"formula": "MnSe", "space_group": "F-43m", "share_of_atoms": 0.167, "formation_energy_eV_per_atom": -0.94, "structure_is_from": "the Materials Project"}], "energy_above_that_mixture_meV_per_atom": 62}, "notes_on_the_results": {"notes": ["Through its 1 O and 6 Se, Y1 shares edges with 12 Y, and corners with 6 Mn. Through its 1 O and 7 Se, Y2 shares faces with 2 Y and 1 Mn, edges with 8 Y and 1 Mn, and corners with 6 Y and 1 Mn. Through its 6 Se, Mn shares faces with 3 Y and 2 Mn, edges with 3 Y, and corners with 9 Y.", "The formation energy is relative to hcp Y (ferromagnetic in r²SCAN, unlike the real metal; the moments lower that metal by about 40 meV per Y atom), antiferromagnetic δ-Mn (lower in r²SCAN than its usual form), O₂ molecules and trigonal Se.", "The MnSe in the mixture lies 40 meV per atom below its usual form, which is in space group Fm-3m (COD 1541251).", "The relaxed crystal is itself among the listed phases, one built by analogy with a form of Nd₄MnOSe₆.", "Without a U, the gap in r²SCAN of a compound with moments on an open d shell can be several times too narrow."]}, "run_times": {"relaxation_and_ground_state": ["The learned potential PET-OMat, first guess at the structure, which DFT may not use (24 atoms): 10 s on 4 vCPUs (AMD EPYC).", "r²SCAN single point, 3 runs (24 atoms, 36 k-points, spin-polarised): from 35 s (light settings) to 58 s on 4 vCPUs (AMD EPYC), summing to 2.2 min.", "r²SCAN single point, 7 runs (spin-polarised): from 17 s (24 atoms, 4×4×4 k-mesh, light settings) to 62 s (48 atoms, 32 k-points, light settings) on 16 vCPUs (AMD EPYC), summing to 4.6 min.", "r²SCAN relaxation, 2 runs (spin-polarised): 33 s (48 atoms, 12 k-points, 5 steps) and 35 s (24 atoms, 36 k-points, 6 steps) on 16 vCPUs (AMD EPYC).", "r²SCAN single point with band energies, 6 runs (48 atoms, 40 k-points, spin-polarised): from 69 s (bands at 6 k-points) to 2.6 min (bands at 40 k-points) on 16 vCPUs (AMD EPYC), summing to 12 min.", "Together these used 4.7 vCPU-hours."]}}